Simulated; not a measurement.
{"series": "direct exchange between the top two layers, as the crystal changes (dopant: Sn; face: (001)-2×1; cover: H)", "what_changes": "the crystal", "about": "These values are gathered from the members' own records, and the series may have further members that aren't given here. A pair of members is compared in the methods that have both. The methods disagree on it if two put it in opposite orders, each by more than any stated margin, and it's otherwise too close to tell if one is within that margin. Signs are counted likewise. A percentage is null where the mean size is within the margin. Agreement between methods doesn't show that they're right.", "quantities": [{"quantity": "the barrier from the lowest earlier minimum on the surface to the saddle, in eV", "methods_and_checks": ["Plane-wave PAW DFT on slabs in the DFT code, with no zero-point terms. A learned potential proposed the structures, r²SCAN+rVV10 converged them, and any other method is a single point on those. This sort of step hasn't been checked against measurements. Where 17 of our saddles' energies from the gas were set against experiments, mostly for small molecules on silicon and metals, r²SCAN+rVV10 was off by 0.38 eV on average (70% of their mean size), and too low in 16. On the same structures the error was 0.30 eV (55%) in rev-vdW-DF2, 0.28 eV (51%) in RPBE. RPBE has no dispersion term, so can put a state that dispersion binds, as it does a large adsorbed molecule, far too high. The methods' agreement is therefore also counted without it. A value “on a cluster” is a hybrid's on the slab, corrected to the named method on a cluster that is cut from it, and so isn't independent of that hybrid's."], "members": [{"member": "Ge", "r²SCAN+rVV10": 2.73, "HSE06-D3(BJ)": 2.89, "rev-vdW-DF2": 2.13, "RPBE": 2.15, "ωB97M-V on a cluster": 3.3}, {"member": "Si", "r²SCAN+rVV10": 3.11, "HSE06-D3(BJ)": 3.12, "rev-vdW-DF2": 2.77, "RPBE": 2.69, "ωB97M-V on a cluster": 3.45}], "agreement": {"margin": 0.03, "all methods but RPBE and ωB97M-V on a cluster": {"on_each_member's_sign": {"agree": 2, "disagree": 0}, "on_each_pair's_order": {"agree": 1, "disagree": 0}}, "all methods": {"on_each_member's_sign": {"agree": 2, "disagree": 0}, "on_each_pair's_order": {"agree": 1, "disagree": 0}}, "HSE06-D3(BJ) against r²SCAN+rVV10": {"on_each_member's_sign": {"agree": 2, "disagree": 0}, "on_each_pair's_order": {"agree": 1, "disagree": 0}, "mean_difference": 0.085, "mean_absolute_difference_as_percent_of_the_mean_size": 2.9, "mean_absolute_difference_in_changes_between_members_as_percent_of_their_mean_size": 39.5}, "rev-vdW-DF2 against r²SCAN+rVV10": {"on_each_member's_sign": {"agree": 2, "disagree": 0}, "on_each_pair's_order": {"agree": 1, "disagree": 0}, "mean_difference": -0.47, "mean_absolute_difference_as_percent_of_the_mean_size": 16.1, "mean_absolute_difference_in_changes_between_members_as_percent_of_their_mean_size": 68.4}, "RPBE against r²SCAN+rVV10": {"on_each_member's_sign": {"agree": 2, "disagree": 0}, "on_each_pair's_order": {"agree": 1, "disagree": 0}, "mean_difference": -0.5, "mean_absolute_difference_as_percent_of_the_mean_size": 17.1, "mean_absolute_difference_in_changes_between_members_as_percent_of_their_mean_size": 42.1}, "ωB97M-V on a cluster against r²SCAN+rVV10": {"on_each_member's_sign": {"agree": 2, "disagree": 0}, "on_each_pair's_order": {"agree": 1, "disagree": 0}, "mean_difference": 0.455, "mean_absolute_difference_as_percent_of_the_mean_size": 15.6, "mean_absolute_difference_in_changes_between_members_as_percent_of_their_mean_size": 60.5}}}, {"quantity": "the largest rise on the whole way from the reactants to the products, any desorption included, in eV", "methods_and_checks": ["Plane-wave PAW DFT on slabs in the DFT code, with no zero-point terms. A learned potential proposed the structures, r²SCAN+rVV10 converged them, and any other method is a single point on those. This sort of step hasn't been checked against measurements. Where 17 of our saddles' energies from the gas were set against experiments, mostly for small molecules on silicon and metals, r²SCAN+rVV10 was off by 0.38 eV on average (70% of their mean size), and too low in 16. On the same structures the error was 0.30 eV (55%) in rev-vdW-DF2, 0.28 eV (51%) in RPBE. RPBE has no dispersion term, so can put a state that dispersion binds, as it does a large adsorbed molecule, far too high. The methods' agreement is therefore also counted without it. A value “on a cluster” is a hybrid's on the slab, corrected to the named method on a cluster that is cut from it, and so isn't independent of that hybrid's."], "members": [{"member": "Ge", "r²SCAN+rVV10": 2.73, "HSE06-D3(BJ)": 2.89, "rev-vdW-DF2": 2.13, "RPBE": 2.15, "ωB97M-V on a cluster": 3.3}, {"member": "Si", "r²SCAN+rVV10": 3.11, "HSE06-D3(BJ)": 3.12, "rev-vdW-DF2": 2.77, "RPBE": 2.69, "ωB97M-V on a cluster": 3.45}], "agreement": {"margin": 0.03, "all methods but RPBE and ωB97M-V on a cluster": {"on_each_member's_sign": {"agree": 2, "disagree": 0}, "on_each_pair's_order": {"agree": 1, "disagree": 0}}, "all methods": {"on_each_member's_sign": {"agree": 2, "disagree": 0}, "on_each_pair's_order": {"agree": 1, "disagree": 0}}, "HSE06-D3(BJ) against r²SCAN+rVV10": {"on_each_member's_sign": {"agree": 2, "disagree": 0}, "on_each_pair's_order": {"agree": 1, "disagree": 0}, "mean_difference": 0.085, "mean_absolute_difference_as_percent_of_the_mean_size": 2.9, "mean_absolute_difference_in_changes_between_members_as_percent_of_their_mean_size": 39.5}, "rev-vdW-DF2 against r²SCAN+rVV10": {"on_each_member's_sign": {"agree": 2, "disagree": 0}, "on_each_pair's_order": {"agree": 1, "disagree": 0}, "mean_difference": -0.47, "mean_absolute_difference_as_percent_of_the_mean_size": 16.1, "mean_absolute_difference_in_changes_between_members_as_percent_of_their_mean_size": 68.4}, "RPBE against r²SCAN+rVV10": {"on_each_member's_sign": {"agree": 2, "disagree": 0}, "on_each_pair's_order": {"agree": 1, "disagree": 0}, "mean_difference": -0.5, "mean_absolute_difference_as_percent_of_the_mean_size": 17.1, "mean_absolute_difference_in_changes_between_members_as_percent_of_their_mean_size": 42.1}, "ωB97M-V on a cluster against r²SCAN+rVV10": {"on_each_member's_sign": {"agree": 2, "disagree": 0}, "on_each_pair's_order": {"agree": 1, "disagree": 0}, "mean_difference": 0.455, "mean_absolute_difference_as_percent_of_the_mean_size": 15.6, "mean_absolute_difference_in_changes_between_members_as_percent_of_their_mean_size": 60.5}}}, {"quantity": "the reaction energy, in eV", "methods_and_checks": ["Plane-wave PAW DFT on slabs in the DFT code, with no zero-point terms. A learned potential proposed the structures, r²SCAN+rVV10 converged them, and any other method is a single point on those. This sort of step hasn't been checked against measurements. Where 17 of our saddles' energies from the gas were set against experiments, mostly for small molecules on silicon and metals, r²SCAN+rVV10 was off by 0.38 eV on average (70% of their mean size), and too low in 16. On the same structures the error was 0.30 eV (55%) in rev-vdW-DF2, 0.28 eV (51%) in RPBE. RPBE has no dispersion term, so can put a state that dispersion binds, as it does a large adsorbed molecule, far too high. The methods' agreement is therefore also counted without it. A value “on a cluster” is a hybrid's on the slab, corrected to the named method on a cluster that is cut from it, and so isn't independent of that hybrid's."], "members": [{"member": "Ge", "r²SCAN+rVV10": 0.04, "HSE06-D3(BJ)": 0.04, "rev-vdW-DF2": 0.0, "RPBE": -0.02, "ωB97M-V on a cluster": 0.05}, {"member": "Si", "r²SCAN+rVV10": 0.04, "HSE06-D3(BJ)": 0.05, "rev-vdW-DF2": 0.02, "RPBE": -0.01, "ωB97M-V on a cluster": 0.1}], "agreement": {"margin": 0.03, "all methods but RPBE and ωB97M-V on a cluster": {"on_each_member's_sign": {"agree": 0, "disagree": 0, "too_close_to_tell": 2}, "on_each_pair's_order": {"agree": 0, "disagree": 0, "too_close_to_tell": 1}}, "all methods": {"on_each_member's_sign": {"agree": 0, "disagree": 0, "too_close_to_tell": 2}, "on_each_pair's_order": {"agree": 0, "disagree": 0, "too_close_to_tell": 1}}, "HSE06-D3(BJ) against r²SCAN+rVV10": {"on_each_member's_sign": {"agree": 2, "disagree": 0}, "on_each_pair's_order": {"agree": 0, "disagree": 0, "too_close_to_tell": 1}, "mean_difference": 0.005, "mean_absolute_difference_as_percent_of_the_mean_size": 12.5, "mean_absolute_difference_in_changes_between_members_as_percent_of_their_mean_size": null}, "rev-vdW-DF2 against r²SCAN+rVV10": {"on_each_member's_sign": {"agree": 0, "disagree": 0, "too_close_to_tell": 2}, "on_each_pair's_order": {"agree": 0, "disagree": 0, "too_close_to_tell": 1}, "mean_difference": -0.03, "mean_absolute_difference_as_percent_of_the_mean_size": 75.0, "mean_absolute_difference_in_changes_between_members_as_percent_of_their_mean_size": null}, "RPBE against r²SCAN+rVV10": {"on_each_member's_sign": {"agree": 0, "disagree": 0, "too_close_to_tell": 2}, "on_each_pair's_order": {"agree": 0, "disagree": 0, "too_close_to_tell": 1}, "mean_difference": -0.055, "mean_absolute_difference_as_percent_of_the_mean_size": 137.5, "mean_absolute_difference_in_changes_between_members_as_percent_of_their_mean_size": null}, "ωB97M-V on a cluster against r²SCAN+rVV10": {"on_each_member's_sign": {"agree": 2, "disagree": 0}, "on_each_pair's_order": {"agree": 0, "disagree": 0, "too_close_to_tell": 1}, "mean_difference": 0.035, "mean_absolute_difference_as_percent_of_the_mean_size": 87.5, "mean_absolute_difference_in_changes_between_members_as_percent_of_their_mean_size": null}}}]}